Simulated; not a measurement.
{"material": "Ag₃Sb on c-BN(001)", "family": "contacts to nitride semiconductors", "design": {"semiconductor": "c-BN", "face": "(001)", "contact": "Ag3Sb"}, "name": "Ag₃Sb on c-BN(001)", "semiconductor": "c-BN", "semiconductor_face": "(001)", "contact": "Ag3Sb", "contact_structure": "relaxed from COD 1510041", "contact_space_group": "Pmmn", "spin": "none, so any magnetic order is left out", "terminating_element": null, "segregated_element": null, "method": "Periodic cells of alternating semiconductor and contact, each with two interfaces and its own orientation of the contact, which takes the strain. The learned potential PET-MAD chose each cell's endings and arrangement. Our DFT code then relaxed all but the semiconductor's middle in r²SCAN (PAW, 480 eV). A barrier joins r²SCAN's Fermi level to the bulk's HSE06 band edges through the electrostatic potential in that middle, with spin–orbit coupling in the valence edge. It and the interface energy are means of the cell's two interfaces. The interface energy is against the bulk semiconductor and the strained contact, whose strain energy is the learned potential's, at the chemical potentials given, which are in the middle of any range that is left free, and against the pure element for any added atoms. That with no reservoir has each cell at the potentials that favour it least, of those that the two crystals allow. A relaxation has settled once its forces are under 0.12 eV/Å and the next step promises under 0.03 eV, or once they are under 0.35 eV/Å and two steps have gained under 0.03 eV.", "check_against_measurements": {"summary": "This method failed its comparison with measurements on such contacts. Against published electron barriers of 13 contacts on GaN and AlN, it was 1.16 eV off (root mean square), though studies of n-type and p-type layers differ by more than that among themselves. Within one study, the difference between two contacts was 1.00 eV off, which is worse than the 0.42 eV of predicting none. AlGaN₂, BN, most compounds and interface energies are unchecked. That comparison came before the search was made to favour stoichiometric faces, and a rerun of most of its cases was still worse than predicting none. The calculated gaps of GaN and AlN are 3.15 and 5.61 eV, against a measured 3.43 (Liu et al., MRS Proceedings) and 6.02 (Physical Review B 82, 075208, 2010). So these values are this method's, and aren't known to be a real contact's.", "properties": {}}, "notes": ["every interface is clean and at 0 K; the search lets the outer 3 to 4 Å of each crystal mix, which for a reactive metal can take up most or all of the contact, as that may be only 11 Å thick", "the search is short and can miss the lowest arrangement, and the barriers have no image lowering or band bending", "the k-mesh is shifted to leave out the zone's centre, so states at a band's very edge aren't sampled; a negative barrier means that the Fermi level lies in the band, and its size is rough", "VASP supplied the band edges' small steps from the k-mesh to the true extrema, and the spin–orbit shift", "in choosing the cells, any more or less N than a stoichiometric face has was priced at whichever end of the semiconductor's range of chemical potentials favours it least"], "electron_barrier_eV": 3.33, "hole_barrier_eV": 2.45, "hse06_band_gap_eV": 5.78, "interface_energy_J_per_m2": 5.08, "interface_energy_with_no_reservoir_J_per_m2": 5.08, "values_are": "means over the cells", "cells_without_a_result": 0, "barrier_standard_error_eV": 0.58, "barrier_standard_error_is": "from these cells' scatter", "chemical_potentials_against_the_elements_eV": {"B": -1.32, "N": -1.32, "Ag": 0.04, "Sb": 0.04}, "cells": [{"contact_face": "(010)", "contact_strains_percent": [4.6, -3.8], "area_angstrom2": 26.1, "formula": "Ag14B44N44Sb6", "electron_barrier_eV": 3.91, "hole_barrier_eV": 1.87, "interface_energy_J_per_m2": 5.07, "rough_electron_barriers_at_the_semiconductors_upper_and_lower_faces_from_the_field_in_its_middle_eV": [4.48, 3.35], "k_mesh": [6, 6, 1], "largest_force_eV_per_angstrom": 0.182, "relaxation_settled": true, "thickest_mixed_layer_angstrom": 0.0, "contact_atoms": 20, "contact_atoms_over_3.6_angstrom_from_the_semiconductors": 13, "structure_from_the_learned_potential": {"lattice_angstrom": [[5.11, 0.0, 0.0], [0.0, 5.11, 0.0], [-0.111, 1.774, 36.181]], "species": ["Ag", "Ag", "Ag", "Sb", "Ag", "N", "N", "B", "B", "B", "B", "N", "N", "N", "N", "B", "B", "B", "B", "N", "N", "N", "N", "B", "B", "B", "B", "N", "N", "N", "N", "B", "B", "B", "B", "N", "N", "N", "N", "B", "B", "B", "B", "N", "N", "N", "N", "B", "B", "B", "B", "N", "N", "N", "N", "B", "B", "B", "B", "N", "N", "N", "N", "B", "B", "B", "B", "N", "N", "N", "N", "B", "B", "B", "B", "N", "N", "N", "N", "B", "B", "B", "B", "N", "N", "N", "N", "B", "B", "B", "B", "N", "N", "Sb", "Sb", "Ag", "Ag", "Ag", "Sb", "Ag", "Ag", "Ag", "Sb", "Ag", "Ag", "Ag", "Sb", "Ag"], "cartesian_positions_angstrom": [[5.088, 3.3, -13.689], [2.537, 1.83, -13.341], [5.103, 0.816, -12.078], [2.56, 4.498, -10.952], [0.009, 3.389, -10.858], [2.552, 1.223, -9.952], [0.001, 1.341, -9.924], [3.829, 1.285, -9.155], [1.281, 1.298, -9.15], [1.624, 3.835, -8.812], [3.488, 3.851, -8.814], [1.292, 2.555, -8.119], [3.814, 2.559, -8.128], [1.265, 5.107, -8.116], [3.838, 5.113, -8.111], [0.003, 2.56, -7.231], [-0.006, 5.1, -7.225], [2.555, 0.024, -7.186], [2.552, 2.538, -7.184], [0.001, 1.275, -6.325], [-0.001, 3.829, -6.317], [2.555, 3.832, -6.304], [2.553, 1.283, -6.293], [3.839, 3.831, -5.408], [3.844, 1.285, -5.406], [1.266, 1.281, -5.405], [1.271, 3.841, -5.41], [3.835, 5.115, -4.512], [1.274, 2.559, -4.513], [3.837, 2.556, -4.505], [1.273, 5.117, -4.507], [2.556, 2.555, -3.61], [2.555, 0.001, -3.609], [5.112, 2.555, -3.605], [5.11, 0.001, -3.607], [2.555, 3.832, -2.71], [2.555, 1.278, -2.71], [5.11, 3.832, -2.71], [5.11, 1.278, -2.71], [3.832, 1.278, -1.807], [3.832, 3.832, -1.807], [1.278, 1.278, -1.807], [1.278, 3.832, -1.807], [3.832, 2.555, -0.903], [3.832, 5.11, -0.903], [1.278, 2.555, -0.903], [1.278, 5.11, -0.903], [0.0, 0.0, 0.0], [0.0, 2.555, 0.0], [2.555, 0.0, 0.0], [2.555, 2.555, 0.0], [0.0, 1.278, 0.903], [0.0, 3.832, 0.903], [2.555, 1.278, 0.903], [2.555, 3.832, 0.903], [1.278, 3.832, 1.807], [1.278, 1.278, 1.807], [3.832, 3.832, 1.807], [3.832, 1.278, 1.807], [1.278, 5.11, 2.71], [1.278, 2.555, 2.71], [3.832, 5.11, 2.71], [3.832, 2.555, 2.71], [2.556, 2.557, 3.609], [2.555, 0.001, 3.611], [0.001, 2.555, 3.605], [0.001, 0.004, 3.609], [5.107, 1.285, 4.502], [2.556, 3.83, 4.506], [5.112, 3.829, 4.501], [2.557, 1.283, 4.507], [3.838, 1.297, 5.411], [1.273, 1.289, 5.41], [3.837, 3.828, 5.407], [1.277, 3.838, 5.413], [3.836, 0.004, 6.278], [1.269, 0.008, 6.301], [1.27, 2.563, 6.312], [3.833, 2.566, 6.318], [2.576, 0.006, 7.178], [5.083, 5.116, 7.201], [2.544, 2.56, 7.234], [0.007, 2.562, 7.245], [2.556, 3.87, 8.092], [2.564, 1.25, 8.084], [5.1, 3.851, 8.131], [5.105, 1.27, 8.119], [1.282, 4.229, 8.92], [1.29, 0.918, 8.926], [3.823, 3.836, 9.111], [3.83, 1.256, 9.103], [3.824, 5.101, 9.906], [3.714, 2.543, 9.917], [1.664, 2.559, 10.521], [3.977, 0.006, 11.896], [4.472, 2.596, 12.338], [1.511, 0.882, 12.727], [2.136, 3.486, 13.851], [4.832, 2.363, 15.129], [2.26, 0.848, 15.426], [2.232, 3.437, 16.839], [4.786, 4.878, 16.481], [2.345, 0.81, 18.328], [4.853, 2.44, 18.123], [4.913, 4.975, 19.516], [2.365, 3.466, 19.859], [4.97, 2.524, 21.351], [2.421, 0.943, 21.355]]}, "structure_relaxed_in_r2scan": {"lattice_angstrom": [[5.11, 0.0, 0.0], [0.0, 5.11, 0.0], [-0.256, 1.877, 36.259]], "species": ["Ag", "Ag", "Ag", "Sb", "Ag", "N", "N", "B", "B", "B", "B", "N", "N", "N", "N", "B", "B", "B", "B", "N", "N", "N", "N", "B", "B", "B", "B", "N", "N", "N", "N", "B", "B", "B", "B", "N", "N", "N", "N", "B", "B", "B", "B", "N", "N", "N", "N", "B", "B", "B", "B", "N", "N", "N", "N", "B", "B", "B", "B", "N", "N", "N", "N", "B", "B", "B", "B", "N", "N", "N", "N", "B", "B", "B", "B", "N", "N", "N", "N", "B", "B", "B", "B", "N", "N", "N", "N", "B", "B", "B", "B", "N", "N", "Sb", "Sb", "Ag", "Ag", "Ag", "Sb", "Ag", "Ag", "Ag", "Sb", "Ag", "Ag", "Ag", "Sb", "Ag"], "cartesian_positions_angstrom": [[5.102, 3.219, -13.637], [2.552, 1.629, -13.491], [5.109, 0.875, -12.067], [2.553, 4.433, -10.84], [-0.003, 3.429, -10.766], [2.555, 1.219, -9.95], [-0.0, 1.335, -9.938], [3.832, 1.291, -9.15], [1.277, 1.29, -9.15], [1.322, 3.838, -8.901], [3.784, 3.835, -8.902], [1.295, 2.556, -8.13], [3.815, 2.554, -8.129], [1.269, 5.108, -8.121], [3.84, 5.106, -8.124], [-0.0, 2.548, -7.228], [-0.002, 5.111, -7.221], [2.555, 0.007, -7.211], [2.555, 2.548, -7.207], [-0.0, 1.277, -6.327], [-0.0, 3.828, -6.324], [2.555, 3.831, -6.314], [2.555, 1.276, -6.316], [3.836, 3.835, -5.414], [3.835, 1.279, -5.412], [1.275, 1.282, -5.412], [1.275, 3.834, -5.414], [3.833, 5.112, -4.515], [1.28, 2.559, -4.514], [3.832, 2.558, -4.516], [1.278, 5.112, -4.516], [2.557, 2.554, -3.608], [2.555, 0.001, -3.608], [5.11, 2.555, -3.609], [5.11, 0.0, -3.609], [2.555, 3.832, -2.71], [2.555, 1.278, -2.71], [5.11, 3.832, -2.71], [5.11, 1.278, -2.71], [3.832, 1.278, -1.807], [3.832, 3.832, -1.807], [1.278, 1.278, -1.807], [1.278, 3.832, -1.807], [3.832, 2.555, -0.903], [3.832, 5.11, -0.903], [1.278, 2.555, -0.903], [1.278, 5.11, -0.903], [0.0, 0.0, 0.0], [0.0, 2.555, 0.0], [2.555, 0.0, 0.0], [2.555, 2.555, 0.0], [0.0, 1.278, 0.903], [0.0, 3.832, 0.903], [2.555, 1.278, 0.903], [2.555, 3.832, 0.903], [1.278, 3.832, 1.807], [1.278, 1.278, 1.807], [3.832, 3.832, 1.807], [3.832, 1.278, 1.807], [1.278, 5.11, 2.71], [1.278, 2.555, 2.71], [3.832, 5.11, 2.71], [3.832, 2.555, 2.71], [2.554, 2.556, 3.615], [2.555, 0.001, 3.618], [0.001, 2.557, 3.616], [0.0, 0.003, 3.616], [5.114, 1.282, 4.516], [2.554, 3.83, 4.514], [5.112, 3.833, 4.513], [2.555, 1.282, 4.516], [3.835, 1.292, 5.418], [1.278, 1.287, 5.425], [3.835, 3.829, 5.417], [1.276, 3.839, 5.424], [3.835, 0.004, 6.297], [1.272, 0.008, 6.316], [1.277, 2.564, 6.328], [3.834, 2.562, 6.334], [2.58, 0.007, 7.195], [5.08, 5.116, 7.213], [2.546, 2.561, 7.242], [0.012, 2.56, 7.254], [2.561, 3.855, 8.119], [2.564, 1.266, 8.107], [5.11, 3.842, 8.144], [5.105, 1.277, 8.134], [1.284, 4.216, 8.913], [1.285, 0.926, 8.92], [3.836, 3.836, 9.108], [3.834, 1.256, 9.102], [3.835, 5.1, 9.92], [3.725, 2.544, 9.943], [1.64, 2.554, 10.553], [3.895, -0.019, 11.902], [4.334, 2.559, 12.264], [1.438, 0.932, 12.758], [2.06, 3.542, 13.862], [4.752, 2.37, 15.103], [2.17, 0.851, 15.413], [2.112, 3.454, 16.785], [4.67, 4.894, 16.475], [2.226, 0.809, 18.363], [4.738, 2.444, 18.103], [4.789, 4.938, 19.556], [2.246, 3.423, 19.792], [4.848, 2.487, 21.453], [2.294, 0.842, 21.326]]}}, {"contact_face": "(110)", "contact_strains_percent": [-0.9, -3.8], "area_angstrom2": 39.2, "formula": "Ag17B60N60Sb8", "electron_barrier_eV": 2.75, "hole_barrier_eV": 3.03, "interface_energy_J_per_m2": 5.1, "rough_electron_barriers_at_the_semiconductors_upper_and_lower_faces_from_the_field_in_its_middle_eV": [2.61, 2.89], "k_mesh": [6, 4, 1], "largest_force_eV_per_angstrom": 0.331, "relaxation_settled": true, "thickest_mixed_layer_angstrom": 0.0, "contact_atoms": 25, "contact_atoms_over_3.6_angstrom_from_the_semiconductors": 17, "structure_from_the_learned_potential": {"lattice_angstrom": [[5.11, 0.0, 0.0], [0.0, 7.665, 0.0], [-0.906, -0.657, 32.574]], "species": ["Ag", "Ag", "Ag", "Ag", "Ag", "Sb", "Sb", "N", "N", "N", "B", "B", "B", "B", "B", "B", "N", "N", "N", "N", "N", "N", "B", "B", "B", "B", "B", "B", "N", "N", "N", "N", "N", "N", "B", "B", "B", "B", "B", "B", "N", "N", "N", "N", "N", "N", "B", "B", "B", "B", "B", "B", "N", "N", "N", "N", "N", "N", "B", "B", "B", "B", "B", "B", "N", "N", "N", "N", "N", "N", "B", "B", "B", "B", "B", "B", "N", "N", "N", "N", "N", "N", "B", "B", "B", "B", "B", "B", "N", "N", "N", "N", "N", "N", "B", "B", "B", "B", "B", "B", "N", "N", "N", "N", "N", "N", "B", "B", "B", "B", "B", "B", "N", "N", "N", "N", "N", "N", "B", "B", "B", "B", "B", "B", "N", "N", "N", "Sb", "Sb", "Ag", "Ag", "Ag", "Ag", "Ag", "Ag", "Sb", "Sb", "Ag", "Ag", "Ag", "Ag", "Ag", "Ag", "Sb", "Sb"], "cartesian_positions_angstrom": [[3.566, 3.696, -14.13], [0.208, 0.098, -13.796], [2.788, 6.404, -13.2], [0.025, 5.233, -11.957], [5.075, 2.401, -11.991], [2.516, 2.529, -11.48], [2.557, 6.168, -10.548], [-0.001, 3.873, -9.989], [2.55, 4.0, -9.961], [2.56, 1.161, -9.87], [3.879, 3.893, -9.174], [1.227, 3.893, -9.168], [4.216, 6.382, -8.941], [0.882, 6.379, -8.942], [3.588, 1.263, -8.851], [1.524, 1.264, -8.852], [1.259, 2.55, -8.161], [3.85, 2.552, -8.165], [3.858, 5.103, -8.111], [1.247, 5.102, -8.108], [1.235, 0.012, -8.103], [3.869, 0.013, -8.096], [2.555, 5.114, -7.252], [-0.0, 2.556, -7.226], [2.556, 2.572, -7.211], [5.107, 5.082, -7.193], [2.553, 7.644, -7.181], [-0.001, 0.035, -7.154], [2.554, 3.827, -6.333], [2.552, 6.382, -6.324], [2.55, 1.284, -6.316], [-0.001, 6.39, -6.309], [5.112, 3.815, -6.31], [-0.002, 1.298, -6.294], [1.275, 6.384, -5.407], [3.834, 3.829, -5.413], [3.833, 6.382, -5.409], [1.28, 3.828, -5.408], [1.275, 1.286, -5.391], [3.829, 1.287, -5.394], [1.279, 5.109, -4.512], [3.831, 5.106, -4.514], [3.829, 7.664, -4.514], [1.279, 7.663, -4.508], [3.826, 2.56, -4.506], [1.282, 2.558, -4.502], [2.557, 0.0, -3.606], [2.556, 2.557, -3.602], [2.556, 5.109, -3.608], [5.108, 0.0, -3.609], [5.109, 2.556, -3.607], [5.11, 5.109, -3.608], [2.555, 1.278, -2.71], [2.555, 3.832, -2.71], [2.555, 6.387, -2.71], [5.11, 1.278, -2.71], [5.11, 3.832, -2.71], [5.11, 6.387, -2.71], [3.832, 6.387, -1.807], [3.832, 1.278, -1.807], [3.832, 3.832, -1.807], [1.278, 6.387, -1.807], [1.278, 1.278, -1.807], [1.278, 3.832, -1.807], [3.832, 7.665, -0.903], [3.832, 2.555, -0.903], [3.832, 5.11, -0.903], [1.278, 7.665, -0.903], [1.278, 2.555, -0.903], [1.278, 5.11, -0.903], [0.0, 5.11, 0.0], [0.0, 0.0, 0.0], [0.0, 2.555, 0.0], [2.555, 5.11, 0.0], [2.555, 0.0, 0.0], [2.555, 2.555, 0.0], [0.0, 6.387, 0.903], [0.0, 1.278, 0.903], [0.0, 3.832, 0.903], [2.555, 6.387, 0.903], [2.555, 1.278, 0.903], [2.555, 3.832, 0.903], [1.278, 3.832, 1.807], [1.278, 6.387, 1.807], [1.278, 1.278, 1.807], [3.832, 3.832, 1.807], [3.832, 6.387, 1.807], [3.832, 1.278, 1.807], [1.278, 5.11, 2.71], [1.278, 7.665, 2.71], [1.278, 2.555, 2.71], [3.832, 5.11, 2.71], [3.832, 7.665, 2.71], [3.832, 2.555, 2.71], [2.556, 2.544, 3.598], [2.557, 5.111, 3.585], [2.556, 0.011, 3.611], [0.001, 2.56, 3.604], [-0.001, 5.103, 3.597], [-0.001, 0.001, 3.604], [2.564, 3.822, 4.462], [5.108, 3.83, 4.506], [5.103, 6.381, 4.505], [2.549, 6.398, 4.501], [-0.001, 1.286, 4.529], [2.561, 1.278, 4.552], [1.318, 3.836, 5.351], [3.803, 3.826, 5.374], [1.268, 6.394, 5.368], [3.825, 6.388, 5.38], [3.867, 1.262, 5.446], [1.25, 1.277, 5.432], [1.303, 5.09, 6.248], [3.796, 5.07, 6.273], [1.308, 2.631, 6.329], [1.24, 7.646, 6.35], [3.851, 2.602, 6.375], [3.836, -0.006, 6.378], [2.536, 5.39, 7.026], [2.576, 2.298, 7.088], [5.097, 7.273, 7.132], [0.02, 4.9, 7.164], [0.049, 3.045, 7.239], [2.51, 7.66, 7.346], [2.496, 6.35, 8.063], [0.001, 6.158, 8.054], [2.499, 1.314, 8.106], [0.727, 1.92, 9.176], [3.777, 5.969, 9.616], [2.842, 3.44, 10.239], [4.193, 0.659, 10.956], [0.216, 3.453, 11.622], [1.745, 7.323, 11.808], [4.36, 6.119, 12.893], [2.74, 2.286, 12.828], [5.208, 1.159, 13.748], [1.847, 4.933, 13.538], [2.712, -0.016, 14.803], [4.39, 3.844, 14.761], [1.844, 2.731, 15.65], [5.278, 6.458, 15.757], [2.735, 5.384, 16.578], [4.411, 1.543, 16.646], [5.126, 4.215, 17.818], [1.882, 0.356, 17.635]]}, "structure_relaxed_in_r2scan": {"lattice_angstrom": [[5.11, 0.0, 0.0], [0.0, 7.665, 0.0], [-0.893, -0.732, 32.598]], "species": ["Ag", "Ag", "Ag", "Ag", "Ag", "Sb", "Sb", "N", "N", "N", "B", "B", "B", "B", "B", "B", "N", "N", "N", "N", "N", "N", "B", "B", "B", "B", "B", "B", "N", "N", "N", "N", "N", "N", "B", "B", "B", "B", "B", "B", "N", "N", "N", "N", "N", "N", "B", "B", "B", "B", "B", "B", "N", "N", "N", "N", "N", "N", "B", "B", "B", "B", "B", "B", "N", "N", "N", "N", "N", "N", "B", "B", "B", "B", "B", "B", "N", "N", "N", "N", "N", "N", "B", "B", "B", "B", "B", "B", "N", "N", "N", "N", "N", "N", "B", "B", "B", "B", "B", "B", "N", "N", "N", "N", "N", "N", "B", "B", "B", "B", "B", "B", "N", "N", "N", "N", "N", "N", "B", "B", "B", "B", "B", "B", "N", "N", "N", "Sb", "Sb", "Ag", "Ag", "Ag", "Ag", "Ag", "Ag", "Sb", "Sb", "Ag", "Ag", "Ag", "Ag", "Ag", "Ag", "Sb", "Sb"], "cartesian_positions_angstrom": [[3.581, 3.746, -14.128], [0.187, 0.166, -13.779], [2.794, 6.51, -13.217], [0.044, 5.312, -11.951], [5.059, 2.486, -11.972], [2.496, 2.52, -11.489], [2.573, 6.191, -10.567], [-0.001, 3.831, -9.98], [2.549, 3.993, -9.967], [2.562, 1.152, -9.871], [3.877, 3.884, -9.172], [1.228, 3.887, -9.167], [4.216, 6.374, -8.973], [0.888, 6.377, -8.971], [3.6, 1.263, -8.859], [1.519, 1.262, -8.859], [1.268, 2.544, -8.153], [3.84, 2.547, -8.155], [3.859, 5.103, -8.12], [1.255, 5.11, -8.124], [1.24, 0.009, -8.112], [3.872, 0.01, -8.11], [2.557, 5.12, -7.274], [-0.002, 2.554, -7.238], [2.555, 2.565, -7.218], [5.112, 5.082, -7.218], [2.557, 7.638, -7.207], [-0.0, 0.032, -7.178], [2.552, 3.829, -6.336], [2.555, 6.388, -6.323], [2.557, 1.269, -6.312], [0.003, 6.393, -6.306], [5.109, 3.819, -6.314], [0.006, 1.292, -6.295], [1.274, 6.384, -5.418], [3.83, 3.83, -5.429], [3.838, 6.382, -5.421], [1.277, 3.831, -5.426], [1.283, 1.281, -5.403], [3.835, 1.284, -5.408], [1.278, 5.107, -4.513], [3.833, 5.106, -4.516], [3.83, 7.664, -4.514], [1.279, 7.662, -4.507], [3.83, 2.56, -4.512], [1.279, 2.559, -4.509], [2.556, -0.0, -3.609], [2.555, 2.556, -3.61], [2.557, 5.109, -3.614], [5.108, -0.001, -3.61], [5.108, 2.557, -3.609], [5.109, 5.109, -3.612], [2.555, 1.278, -2.71], [2.555, 3.832, -2.71], [2.555, 6.387, -2.71], [5.11, 1.278, -2.71], [5.11, 3.832, -2.71], [5.11, 6.387, -2.71], [3.832, 6.387, -1.807], [3.832, 1.278, -1.807], [3.832, 3.832, -1.807], [1.278, 6.387, -1.807], [1.278, 1.278, -1.807], [1.278, 3.832, -1.807], [3.832, 7.665, -0.903], [3.832, 2.555, -0.903], [3.832, 5.11, -0.903], [1.278, 7.665, -0.903], [1.278, 2.555, -0.903], [1.278, 5.11, -0.903], [0.0, 5.11, 0.0], [0.0, 0.0, 0.0], [0.0, 2.555, 0.0], [2.555, 5.11, 0.0], [2.555, 0.0, 0.0], [2.555, 2.555, 0.0], [0.0, 6.387, 0.903], [0.0, 1.278, 0.903], [0.0, 3.832, 0.903], [2.555, 6.387, 0.903], [2.555, 1.278, 0.903], [2.555, 3.832, 0.903], [1.278, 3.832, 1.807], [1.278, 6.387, 1.807], [1.278, 1.278, 1.807], [3.832, 3.832, 1.807], [3.832, 6.387, 1.807], [3.832, 1.278, 1.807], [1.278, 5.11, 2.71], [1.278, 7.665, 2.71], [1.278, 2.555, 2.71], [3.832, 5.11, 2.71], [3.832, 7.665, 2.71], [3.832, 2.555, 2.71], [2.557, 2.548, 3.615], [2.558, 5.11, 3.601], [2.556, 0.012, 3.619], [-0.0, 2.558, 3.616], [-0.003, 5.105, 3.613], [-0.002, 0.006, 3.614], [2.564, 3.825, 4.475], [5.109, 3.826, 4.504], [5.105, 6.391, 4.508], [2.552, 6.405, 4.503], [0.003, 1.284, 4.531], [2.556, 1.275, 4.552], [1.313, 3.836, 5.374], [3.808, 3.823, 5.396], [1.272, 6.392, 5.397], [3.824, 6.386, 5.406], [3.868, 1.266, 5.465], [1.249, 1.268, 5.456], [1.306, 5.091, 6.259], [3.796, 5.07, 6.277], [1.302, 2.626, 6.33], [1.24, 7.644, 6.359], [3.86, 2.595, 6.374], [3.847, -0.001, 6.374], [2.543, 5.383, 7.045], [2.577, 2.295, 7.088], [5.095, 7.28, 7.165], [0.02, 4.905, 7.184], [0.051, 3.032, 7.254], [2.511, 7.652, 7.366], [2.492, 6.341, 8.078], [0.021, 6.156, 8.081], [2.505, 1.311, 8.1], [0.715, 1.939, 9.165], [3.786, 5.968, 9.622], [2.818, 3.452, 10.308], [4.308, 0.636, 11.0], [0.232, 3.468, 11.611], [1.846, 7.286, 11.848], [4.389, 6.052, 12.897], [2.839, 2.26, 12.841], [5.255, 1.075, 13.759], [1.884, 4.863, 13.526], [2.799, -0.064, 14.798], [4.436, 3.794, 14.817], [1.912, 2.718, 15.63], [5.383, 6.397, 15.714], [2.848, 5.41, 16.651], [4.406, 1.494, 16.676], [5.13, 4.178, 17.857], [1.841, 0.337, 17.582]]}}], "run_times": ["structure search with the learned potential PET-MAD, 3 runs (108 to 145 atoms): 915 to 1,187 s each on 16 vCPUs (AMD EPYC).", "r²SCAN relaxation in our DFT code, 2 runs (108 to 145 atoms): 351 to 455 s each on 16 vCPUs (AMD EPYC).", "r²SCAN single point in our DFT code (108 atoms): 219 s on 16 vCPUs (AMD EPYC).", "r²SCAN single point in our DFT code (145 atoms): 94 s on 16 vCPUs (AMD EPYC)."]}